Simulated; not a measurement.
{"formula": "FeP3O11", "space_group": "C2/c", "property": "altermagnetism and spin splitting", "method": {"name": "r²SCAN+U (U = 2.5 eV on Fe)", "program": "dft", "known_error": "Its classing of a given order agreed with a second analysis for all 137 antiferromagnets in our tests, and r²SCAN overstated the largest splitting by 40% in the one metal that we set against photoemission (Yang et al., arXiv:2405.12575)."}, "notes": ["A mean splitting is over a k-mesh with points where symmetry allows no splitting, which in our tests made it typically 5% too low, and can hide most of a small one.", "The remaining notes are on the crystal's structure and ground state.", "In our tests on oxides, the gap in r²SCAN with a U missed measured ones by 0.5 eV on average, and was about as often too wide as too narrow.", "r²SCAN+U can choose the wrong magnetic order, or give one to a crystal that really has none."], "structure": {"cell": {"a": 12.138, "b": 7.691, "c": 9.077, "beta": 108.86}, "sites": [["Fe", "4c", 0.25, 0.25, 0], ["P", "4e", 0, 0.6806, 0.25], ["P", "8f", 0.1651, 0.4097, 0.2941], ["O", "4e", 0, 0.1815, 0.25], ["O", "8f", 0.0775, 0.4506, 0.686], ["O", "8f", 0.0781, 0.2224, 0.8858], ["O", "8f", 0.083, 0.29, 0.3632], ["O", "8f", 0.2179, 0.3085, 0.1955], ["O", "8f", 0.241, 0.5023, 0.9379]], "relaxed_in": "r²SCAN+U (U = 2.5 eV on Fe)", "starting_structure": "a calculated one from the Alexandria database"}, "values": {"is_altermagnet": true, "largest_spin_moment_within_a_sphere_μB": 4.1, "wave_type": "d", "mean_splitting_in_the_top_1_eV_of_filled_states_eV": 0.025, "mean_splitting_in_the_bottom_1_eV_of_empty_states_eV": 0.011, "largest_splitting_in_those_filled_states_eV": 0.201, "is_clearly_below_other_sorts_of_order": true, "best_other_order_less_best_altermagnet_meV_per_magnetic_atom": 3.1}, "ground_state": {"method": "r²SCAN+U", "program": "dft", "energy_above_hull_meV_per_atom": 129, "magnetic_order": "antiferromagnetic"}, "notes_on_the_results": {"notes": ["In the calculated order, spins are opposed in all of the Fe–Fe pairs at 5.95 Å and in all at 6.29 Å. The real crystal's pattern can be another.", "It is an altermagnet, of d-wave type. No translation or inversion takes one spin's atoms to the other's, but a twofold rotation does. So the two spins' bands are split, with a sign that changes across two surfaces through Γ. Of the orders that were searched, the best that isn't an altermagnet lies 3.2 meV per Fe higher. That compares the best order of each sort on the structure and k-points of the search's rougher runs, and so leaves out what each gains by relaxing. An order that alternates from cell to cell is no altermagnet. For each of the 5 distinct ways to double the cell, the one that is most like this order was also run, with no atom moved from this order's own relaxed structure. The lowest of those, which alternates across the (1 1 −1) planes, lies 3.1 meV per Fe higher. The energy that is given for the best other order counts the lowest of the doubled cells too.", "The splittings leave out spin–orbit coupling, and are between each band and the same band of the other spin at its k-point. The largest splitting found in the top 1 eV of the filled states is 0.20 eV, between −1.06 and −0.86 eV from the valence top, at the zone-boundary point k = (0.5, 0.5, 0). Bands are paired in order of energy, which understates a splitting where they cross. Here k is in the reciprocal axes of the conventional cell."]}, "run_times": {"this_property": ["r²SCAN+U single point, 6 runs (spin-polarised): from 22 s (30 atoms, 4×4×4 k-mesh) to 44 s (60 atoms, 32 k-points) on 16 vCPUs (AMD EPYC), summing to 3.3 min."]}}